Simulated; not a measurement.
{"conductor": "RuAl (CsCl type)", "boundary": "Σ5 (310)[001] symmetric tilt boundary", "disorientation_deg": 36.9, "guest": "C as an interstitial", "series": ["The resistance that guests add to the Σ5 (310)[001] symmetric tilt boundary of RuAl (CsCl type)", "The resistance that C adds to conductors' grain boundaries"], "method": "Landauer transmission at zero bias between two semi-infinite perfect crystals, from plane-wave PAW DFT in our DFT code, in r²SCAN, PBEsol and LAK (the meta-GGA of Lebeda, Aschebrock and Kümmel), all on one structure. The junction's potential comes from a slab of 103 atoms, with about 15 Å or more of each crystal, k-points that span 38 Å or more, a Gaussian smearing of 0.1 eV and no search for lower electronic states. Each crystal's potential comes from a bulk run of its own. The plane waves fade out smoothly around 450 eV in r²SCAN, 390 eV in PBEsol and 570 eV in LAK. The conductance per area, G, is averaged over the electrons' energies at 300 K, with the atoms at rest, and is summed over 537 inequivalent k-points in r²SCAN, which the program refined. With G₁ and G₂ the perfect crystals' ballistic conductances, the specific resistance is 1/G − (1/G₁ + 1/G₂)/2, a formula that takes the arriving electrons' directions to be randomised. 1 fΩ m² is 10⁻¹⁵ Ω m². Those sizes and methods are of the cell with 3.55 guests per nm². The clean boundary has the same cutoffs, in its own repeat.", "structure_found_by": "The clean boundary is flat, ordered and at 0 K. 759 trials on interatomic potentials, ranked by the learned potential PET-MAD, proposed its forms, at the crystal's own composition. r²SCAN relaxed the best in a periodic bicrystal, whose boundaries are about 13 Å apart, and this is the lowest that ended soundly, or the simplest that ties with it. It was then set between two perfect crystals at r²SCAN's lattice, which were held at the offset of that bicrystal's grains, and r²SCAN relaxed the 18 Å between them again, in a slab with about 7 Å or more of each. At 1.18 guests per nm², a learned potential proposed the guest's sites, r²SCAN relaxed 6 of them, and the lowest sound one was taken. Each denser cell starts from that site in a smaller repeat, with no new search, so it needn't be the lowest form at its coverage, and whether it would form wasn't calculated. Every cell was relaxed as a bicrystal with guests at one of its two boundaries, whose grains could part and slide, and then between perfect crystals as the clean one was. The guests are an ordered array, and not a random one. The dilute guest had no moment over 0.1 μB, so no cell has spin.", "tests": "On 15 ordered grain boundaries in 11 conductors, 25 Å of each crystal in the slab changed the resistance by at most 0.5%. Relaxing a region about 10 Å thicker around each of those boundaries changed its resistance by at most 2%. As a second code, SIESTA with TBtrans repeated 200 of our smaller ordered boundaries in PBEsol, on the same structures and by the same formula. Of those, 95 had a guest, and 183 were drawn at random. It gave no result on 2 more. Our DFT code's whole resistance differed from SIESTA's by a median 1.3%, and by at most 20%. In seven null tests, in which the guest was the host's own atom in a shaken supercell, the resistance came within 1.5% of the clean boundary's, and our margin for a real change is twice that. Without the refined run, what the guests add in the main method moved by a median 0.2% of the clean boundary's resistance, and by at most 3%, in 51 cells of 19 cases. A null test at copper's coherent twin was then 3.6% off, so without that run the margin is 7% at a boundary that reflects under a tenth.", "lab_check": "We found no usable measurement of what a known amount of an impurity adds to a boundary's resistance. On elemental metals' clean boundaries this method missed its lab check, as in earlier studies, since real polycrystals resisted up to several times as much.", "the_dilute_site": {"about": "In r²SCAN, PBEsol and RPBE, on r²SCAN's structures, scaled to each method's lattice, at a fixed length and at 0 K. A negative energy favours the boundary over the guest's lowest such site in the bulk. In 20 tests, twice the area moved such an energy by about 0.04 eV on average (3 to 6% of the mean size), and by 0.2 eV at most. The lab check above isn't of these energies.", "sort": "an added atom", "distance_from_the_boundary's_plane_A": 0.03, "segregation_energy_eV": {"r²SCAN": -0.82, "PBEsol": -0.85, "RPBE": -0.8}}, "by_coverage": [{"guests_per_nm2": 1.18, "guests'_spacing_along_their_rows_and_between_those_A": [8.9, 9.5], "doubts": ["Some of these results are doubtful; see the notes after them."], "results": {"r²SCAN": {"specific_resistance_fOhm_m2": 2.12, "conductance_per_fOhm_m2": 0.3462, "perfect_crystal's_ballistic_conductance_per_fOhm_m2": 1.31, "percent_of_channels_reflected": 73.5, "program's_estimate_of_the_k_sum's_error_in_the_conductance_percent": 0.5}, "PBEsol": {"specific_resistance_fOhm_m2": 1.95, "conductance_per_fOhm_m2": 0.3689, "perfect_crystal's_ballistic_conductance_per_fOhm_m2": 1.31, "percent_of_channels_reflected": 71.9, "program's_estimate_of_the_k_sum's_error_in_the_conductance_percent": 0.7}, "LAK": {"specific_resistance_fOhm_m2": 2.33, "conductance_per_fOhm_m2": 0.3231, "perfect_crystal's_ballistic_conductance_per_fOhm_m2": 1.3, "percent_of_channels_reflected": 75.2, "program's_estimate_of_the_k_sum's_error_in_the_conductance_percent": 0.5}}, "clean_boundary's_specific_resistance_fOhm_m2": {"r²SCAN": 2.39, "PBEsol": 2.24, "LAK": 2.57}, "added_resistance_fOhm_m2": {"r²SCAN": -0.27, "PBEsol": -0.3, "LAK": -0.24}, "added_as_percent_of_the_clean": {"r²SCAN": -11, "PBEsol": -13, "LAK": -9}, "agreement": "All 3 methods with a value have it lower the resistance, by 9% to 13%.", "in_r²SCAN": {"guest's_neighbours_within_1.25_times_its_shortest_bonds_A": {"Ru": [1.97, 1.97, 1.99, 2.07], "Al": [2.42, 2.42]}, "widening_over_the_clean_boundary_A": 0.06, "grains'_slide_from_the_start_A": 0.19, "largest_change_in_a_distance_under_3.5_A_from_the_start_A": 0.07, "guest's_Bader_charge_e": -0.86}, "notes_on_the_results": {"doubts": ["In r²SCAN and PBEsol and LAK this cell or the clean one lacks the second, refined self-consistent run, so their difference is less sure.", "In the transmission's longer slab r²SCAN leaves a force of 0.11 eV/Å on a relaxed atom."]}}, {"guests_per_nm2": 3.55, "guests'_spacing_along_their_rows_and_between_those_A": [3.0, 9.4], "doubts": ["Some of these results are doubtful; see the notes after them."], "results": {"r²SCAN": {"specific_resistance_fOhm_m2": 2.08, "conductance_per_fOhm_m2": 0.3519, "perfect_crystal's_ballistic_conductance_per_fOhm_m2": 1.3, "percent_of_channels_reflected": 73.0, "program's_estimate_of_the_k_sum's_error_in_the_conductance_percent": 0.8}, "PBEsol": {"specific_resistance_fOhm_m2": 1.9, "conductance_per_fOhm_m2": 0.3756, "perfect_crystal's_ballistic_conductance_per_fOhm_m2": 1.31, "percent_of_channels_reflected": 71.4, "program's_estimate_of_the_k_sum's_error_in_the_conductance_percent": 0.9}, "LAK": {"specific_resistance_fOhm_m2": 2.31, "conductance_per_fOhm_m2": 0.3252, "perfect_crystal's_ballistic_conductance_per_fOhm_m2": 1.3, "percent_of_channels_reflected": 75.0, "program's_estimate_of_the_k_sum's_error_in_the_conductance_percent": 0.9}}, "clean_boundary's_specific_resistance_fOhm_m2": {"r²SCAN": 2.39, "PBEsol": 2.24, "LAK": 2.57}, "added_resistance_fOhm_m2": {"r²SCAN": -0.32, "PBEsol": -0.34, "LAK": -0.26}, "added_as_percent_of_the_clean": {"r²SCAN": -13, "PBEsol": -15, "LAK": -10}, "agreement": "All 3 methods with a value have it lower the resistance, by 10% to 15%.", "in_r²SCAN": {"guest's_neighbours_within_1.25_times_its_shortest_bonds_A": {"Ru": [1.97, 2.0, 2.04, 2.04], "Al": [2.29, 2.29]}, "widening_over_the_clean_boundary_A": 0.18, "grains'_slide_from_the_start_A": 0.78, "largest_change_in_a_distance_under_3.5_A_from_the_start_A": 0.48, "guest's_Bader_charge_e": "left out, as the program doubted its basins"}, "notes_on_the_results": {"doubts": ["From its start at the searched site the grains slid by 0.8 Å, and neighbours' distances changed by up to 0.5 Å. So the boundary has changed its form, and the added resistance includes that.", "In r²SCAN and PBEsol and LAK this cell or the clean one lacks the second, refined self-consistent run, so their difference is less sure.", "In the transmission's longer slab r²SCAN leaves a force of 0.11 eV/Å on a relaxed atom."]}}], "the_boundary": {"about": "In r²SCAN, for the clean boundary in the periodic bicrystal. A bond joins unlike atoms within 3.23 Å. An atom is disturbed if its neighbours lie, as a root mean square, over a tenth of the shortest bond from their places in either grain.", "lattice_constants_A": [2.983, 2.983, 2.983], "energy_J_m2": 1.424, "excess_volume_A3_per_A2": 0.25, "repeat's_area_A2": 28.1, "the_boundary's_plane_is": "no mirror or glide plane", "disturbed_atoms_per_nm2": 42.6, "net_bonds_missing_per_nm2": 21.3, "shortest_distances_A": {"bicrystal": {"Al–Al": 2.65, "Al–Ru": 2.41, "Ru–Ru": 2.57}, "bulk": {"Al–Al": 2.98, "Al–Ru": 2.58, "Ru–Ru": 2.98}}}, "structure_at_3.55_guests_per_nm2": {"guest's_place_among_the_atoms_between_counted_from_0": 20, "repeat_in_the_plane_A": [[2.983, 0.0, 0.0], [0.0, 9.4332, 0.0]], "lower_crystal": {"fills_the_heights_below_A": 3.131, "vectors_A": [[2.983, 0.0, 0.0], [0.0, 9.4332, 0.0], [0.0, -2.83, 0.9433]], "atoms_A": [["Ru", -1.492, 6.686, 4.546], ["Al", 0.0, 5.743, 6.432]]}, "atoms_between_A": [["Al", 0.0, 4.79, 3.606], ["Ru", 1.491, 0.082, 3.605], ["Al", 0.0, 1.955, 4.563], ["Ru", 1.491, 6.7, 4.511], ["Al", 0.0, 8.575, 5.507], ["Ru", 1.491, 3.841, 5.499], ["Al", 0.0, 5.799, 6.346], ["Ru", 1.492, 1.012, 6.483], ["Al", 0.0, 2.852, 7.405], ["Ru", 1.492, 7.635, 7.402], ["Ru", 1.492, 4.838, 8.173], ["Al", 0.0, 0.078, 8.389], ["Al", 0.0, 6.614, 9.286], ["Ru", 1.492, 1.966, 9.435], ["Al", 0.0, 3.996, 9.874], ["Ru", 1.492, 8.42, 10.247], ["Al", 0.0, 0.656, 11.226], ["Ru", 1.492, 5.529, 11.319], ["Ru", 0.001, 2.916, 11.97], ["Al", 0.0, 7.474, 12.012], ["C", 1.492, 1.693, 12.626], ["Ru", 1.492, 9.26, 13.342], ["Al", 0.001, 4.849, 13.47], ["Ru", 1.492, 2.725, 14.307], ["Al", 0.001, 7.592, 14.656], ["Ru", 1.493, 5.668, 15.298], ["Al", 0.001, 0.901, 15.356], ["Al", 0.001, 3.806, 16.267], ["Ru", 1.493, 8.54, 16.353], ["Ru", 1.493, 1.94, 17.181], ["Al", 0.001, 6.627, 17.26], ["Ru", 1.493, 4.756, 18.171], ["Al", 0.001, 0.08, 18.212], ["Al", 0.001, 2.871, 19.099], ["Ru", 1.493, 7.599, 19.133], ["Al", 0.001, 5.703, 20.061], ["Ru", 1.493, 1.004, 20.074], ["Al", 0.001, 8.546, 21.012], ["Ru", 1.492, 3.821, 21.011]], "upper_crystal": {"fills_the_heights_above_A": 21.481, "vectors_A": [[-2.983, 0.0, 0.0], [0.0, -9.4332, 0.0], [0.0, 2.83, 0.9433]], "atoms_A": [["Ru", 1.492, 1.941, 17.236], ["Al", 0.001, 2.884, 19.123]]}}, "run_times": ["r²SCAN relaxation between two leads, in our DFT code, 2 runs (66 to 67 atoms): 11 to 15 s each on one H200.", "r²SCAN relaxation of a bicrystal and its third vector, in our DFT code, 2 runs (156 to 157 atoms): 15 to 16 s each on one H200.", "r²SCAN relaxation between two leads, in our DFT code (199 atoms): 522 s on 32 vCPUs (Intel Xeon).", "r²SCAN transmission in our DFT code, 2 runs (102 to 307 atoms): 42 to 284 s each on one H100.", "PBEsol transmission in our DFT code (307 atoms): 227 s on one H100.", "LAK transmission in our DFT code (307 atoms): 299 s on one H100.", "PBEsol transmission in our DFT code, 2 runs (102 to 103 atoms): 674 to 930 s each on 32 vCPUs (Intel Xeon).", "LAK transmission in our DFT code, 2 runs (102 to 103 atoms): 1,128 to 2,433 s each on 32 vCPUs (Intel Xeon).", "r²SCAN relaxation of a bicrystal and its third vector, in our DFT code, 2 runs (52 to 53 atoms): 48 to 88 s each on 16 vCPUs (AMD EPYC).", "r²SCAN transmission in our DFT code (103 atoms): 417 s on 32 vCPUs (AMD EPYC)."]}